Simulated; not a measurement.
{"formula": "MgP4", "space_group": "P2_1/c", "property": "spin–orbit splittings at the band edges", "method": {"name": "r²SCAN with spin–orbit coupling", "program": "dft", "known_error": "In our tests on 11 semiconductors with no atom heavier than tellurium, r²SCAN's split-off energies were typically 5% under the measured ones (in Carrier and Wei, arXiv:cond-mat/0403409), while its gaps are usually too narrow, and its spin splittings have had only one test against measurement (Sakano et al., arXiv:1205.3005)."}, "notes": ["The bands, and so the gap, were made self-consistent with spin–orbit coupling, with no atom moved.", "The crystal has an inversion, which with time reversal keeps every level twofold, so no band's spins are split.", "Coordinates of k are in the reciprocal axes of the conventional cell."], "values": {"r²SCAN_gap_without_the_coupling_eV": 0.77, "r²SCAN_gap_with_the_coupling_eV": 0.77, "valence_top_at": "Γ", "conduction_bottom_at": "near k = (0.11, 0, −0.2)", "valence_spin_splitting_meV": 0, "valence_spin_splitting_coefficient_α_eV_Å": 0, "conduction_spin_splitting_meV": 0, "conduction_spin_splitting_coefficient_α_eV_Å": 0}, "structure": {"cell": {"a": 5.175, "b": 5.104, "c": 7.56, "beta": 98.77}, "sites": [["Mg", "2a", 0, 0, 0], ["P", "4e", 0.2535, 0.2061, 0.7536], ["P", "4e", 0.3975, 0.6086, 0.0994]], "relaxed_in": "r²SCAN", "starting_structure": "a measured one from the Crystallography Open Database"}, "ground_state": {"method": "r²SCAN", "program": "dft", "energy_above_hull_meV_per_atom": 0, "magnetic_order": "none"}, "notes_on_the_results": {"notes": ["Without the coupling, neither edge is a threefold level that lies clear of the other bands, so no split-off energy is given.", "The remaining notes are on the crystal's structure and ground state.", "At its size, the gap in r²SCAN is typically 20 to 40% too narrow, by our tests, and can be under half the real one."]}, "run_times": {"this_property": ["r²SCAN+SOC single point with band energies (10 atoms, 90 k-points, with a search for the band edges): 2.2 min on 16 vCPUs (AMD EPYC)."]}}